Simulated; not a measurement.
{"formula": "BaHgSn2Cl8", "space_group": "P-1", "property": "Bader charges", "method": {"name": "r²SCAN+rVV10, with Bader's analysis of the density", "program": "our DFT code", "known_error": "In our tests on over 100 crystals, our DFT code's and VASP's mean charges of an element differed by 0.01 e in the median, and by about 0.3 e at most, in perchlorates, where our DFT code's match a calculation with all the electrons."}, "notes": ["Sites are numbered by element in the order of the structure's list, and are given only where an element's atoms differ by 0.05 e or more.", "A Bader charge is not an oxidation state: in a salt it's usually smaller, and in an alloy it also counts how the atoms share the space.", "Our own script averages the atoms' charges, and gives any maximum of the density on a bond between two like atoms of a non-metal or metalloid to those atoms.", "The values leave out spin–orbit coupling.", "The remaining notes are on the crystal's structure and ground state.", "The gap of a halide in r²SCAN+rVV10 is typically 25 to 35% too narrow, by our tests."], "caution": "The crystal's structure or ground state is in some doubt; see the notes after the results.", "values": {"mean_charges_e": {"Ba": 1.64, "Hg": 0.91, "Sn": 1.34, "Cl": -0.65}, "charges_of_unlike_sites_e": {"Cl1": -0.51, "Cl2": -0.69, "Cl3": -0.75, "Cl4": -0.67}, "mean_basin_volumes_Å3": {"Ba": 28.2, "Hg": 23.0, "Sn": 25.2, "Cl": 30.7}}, "structure": {"cell": {"a": 5.177, "b": 7.452, "c": 9.093, "alpha": 88.41, "beta": 87.21, "gamma": 87.61}, "sites": [["Ba", "1a", 0, 0, 0], ["Hg", "1b", 0, 0, 0.5], ["Sn", "2i", 0.5741, 0.503, 0.7279], ["Cl", "2i", 0.2833, 0.9382, 0.2989], ["Cl", "2i", 0.1942, 0.7381, 0.7443], ["Cl", "2i", 0.3932, 0.2851, 0.9611], ["Cl", "2i", 0.2637, 0.3447, 0.5611]], "relaxed_in": "r²SCAN+rVV10", "starting_structure": "a calculated one from the Alexandria database"}, "ground_state": {"method": "r²SCAN+rVV10", "program": "our DFT code", "energy_above_hull_meV_per_atom": 81, "magnetic_order": "none"}, "notes_on_the_results": {"notes": ["The remaining notes are on the crystal's structure and ground state.", "The crystal's relaxation moved far from the starting structure.", "Started from a learned potential's guess instead, DFT relaxes the crystal into another form, with space group P-1 and 29.90 Å³ per atom, which is 25 meV per atom lower, and which the energy above the hull doesn't count."]}, "run_times": {"this_property": ["Our DFT code, r²SCAN+rVV10 single point with Bader charges (12 atoms, 112 k-points): 22 s on 16 vCPUs (Intel Xeon)."]}}